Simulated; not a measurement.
{"formula": "C5H5CoN2S2", "space_group": "P2_1/c", "property": "refractive index and optical absorption", "method": {"name": "r²SCAN+rVV10 by independent particles, moved to HSE06's gap, without excitons, local fields, phonons or spin–orbit coupling", "program": "dft"}, "notes": ["The onsets rest on HSE06's gap, which is too narrow in such crystals, and leave out excitons, which lower a real edge and so take back much of that error, or reverse it. In our two tests, that gap lay 0.3 and 0.4 eV above the measured edge of absorption.", "Coordinates of k are in the reciprocal axes of the conventional cell."], "caution": "Some of these results are doubtful; see the notes after them.", "values": {"refractive_index_at_long_wavelengths": 2.07, "electronic_permittivity": 4.29, "refractive_index_at_589_nm": 2.2, "refractive_index_at_589_nm_by_polarisation": {"at 21° from a": 1.98, "along b": 2.0, "at 36° from c": 2.58}, "birefringence_at_long_wavelengths": 0.465, "birefringence_at_589_nm": 0.603, "abbe_number": 8.9, "onset_of_direct_absorption_at_1_per_μm_eV": 2.97, "onset_above_band_gap_eV": 0.12, "onset_of_direct_absorption_at_10_per_μm_eV": 3.08, "direct_absorption_at_589_nm_per_μm": 0, "efficiency_of_an_ideal_solar_cell_0.5_μm_thick_by_direct_absorption_percent": 4.6}, "structure": {"cell": {"a": 5.741, "b": 17.442, "c": 7.171, "beta": 105.09}, "sites": [["Co", "4e", 0.1826, 0.1327, 0.1324], ["C", "4e", 0.1931, 0.1672, 0.4096], ["C", "4e", 0.2743, 0.0901, 0.4039], ["C", "4e", 0.341, 0.2149, 0.3292], ["C", "4e", 0.479, 0.0908, 0.3255], ["C", "4e", 0.4824, 0.6679, 0.2244], ["N", "4e", 0.053, 0.5823, 0.7733], ["N", "4e", 0.1002, 0.6737, 0.4977], ["H", "4e", 0.0371, 0.1854, 0.4555], ["H", "4e", 0.1888, 0.0396, 0.4429], ["H", "4e", 0.3173, 0.2241, 0.8042], ["H", "4e", 0.3509, 0.6864, 0.2992], ["H", "4e", 0.4225, 0.5413, 0.203], ["S", "4e", 0.1928, 0.0638, 0.9012], ["S", "4e", 0.2172, 0.6456, 0.7075]], "relaxed_in": "r²SCAN+rVV10", "starting_structure": "a measured one from the Crystallography Open Database"}, "ground_state": {"method": "r²SCAN+rVV10", "program": "dft", "energy_above_hull_meV_per_atom": 399, "magnetic_order": "none"}, "notes_on_the_results": {"notes": ["The shift to HSE06's gap, of 1.19 eV, is probably set by d or f levels. It would then be false for the other transitions, and this spectrum far from the real one.", "Every transition is moved up by 1.19 eV, which makes the least direct gap 2.97 eV, as in HSE06. The band gap in HSE06 is 2.86 eV, and without phonons nothing is absorbed between the two.", "The transition across r²SCAN+rVV10's least direct gap, at a point near k = (0.23, 0, 0.37), is weak: its Kane energy 2|p|²/m is 0.05 eV, as a mean over polarisations. Several states lie at each end, and the Kane energy is summed over those at one end. The first transition at that point whose mean Kane energy is 1 eV or more lies 0.74 eV higher.", "The polarisations' onsets lie close together: their spread, from where one reaches 1 per μm to where all do, is 0.03 eV.", "Up to 10 eV, the mean ε₂, smoothed by 0.1 eV, has 7 peaks, of which the lowest in energy and the most prominent are 1.9 at 3.3 eV, 5.9 at 3.8 eV, 4.4 at 4.5 eV and 7.8 at 5.6 eV.", "Sunlight (AM1.5G) offers 2.7 mA/cm² above the band gap of 2.86 eV, of which a film 500 nm thick on a mirror, with no reflection at its front, absorbs 2.0 by direct transitions. With only the radiative loss of a perfect absorber with that gap, a film's efficiency would be 4.6%.", "If this gap lies between the filled and the empty d levels of Co, HSE06 may overstate it, since in pyrite it sets such levels over 1 eV farther apart than GW does (Zhang and Jiang, 2021, Front. Chem. 9, 747972). The onsets would then be too high, and the index too low.", "The remaining notes are on the crystal's structure and ground state.", "In our tests on crystals of molecules, so narrow a gap in r²SCAN+rVV10 was typically 40 to 50% narrower than HSE06's."], "on_the_method": {"known_error": "In our test on pyrite, in which so large a shift was set by d levels, this method put the edge of absorption over 1 eV too high."}}, "run_times": {"this_property": ["HSE06 single point with band energies (60 atoms, 16 k-points, bands at 6 k-points): 62 s on 32 vCPUs (Intel Xeon).", "r²SCAN+rVV10 single point with independent-particle optics (60 atoms, 24 k-points, 12-point k-mesh for the optics, 306 bands, k·p interpolation between the k-points): 2.3 min on 16 vCPUs (Intel Xeon).", "r²SCAN+rVV10 single point with independent-particle optics (60 atoms, 24 k-points, 1 k-point for the optics, 101 empty bands): 54 s on 16 vCPUs (Intel Xeon).", "Together these used 85 vCPU-minutes."]}}